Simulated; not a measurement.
{"formula": "Cs2TeI6", "space_group": "Fm-3m", "property": "Seebeck coefficient against doping and temperature", "of": {"carriers": "electrons"}, "method": {"name": "Boltzmann equation at a constant relaxation time, on r²SCAN's bands with spin–orbit coupling and without rVV10", "program": "The DFT code and BoltzTraP2 26.3.1", "known_error": "In our only tests with gaps over 1 eV in r²SCAN, on three oxides and TiCoSb, whose gaps reach 2.2 eV, it fell short of all 14 measured coefficients, typically by a third."}, "notes": ["BoltzTraP2 interpolated the bands from 67 k-points that symmetry leaves distinct, and misses further points near the edges by about 1 meV.", "Each mass is that of one parabolic band with as many electrons and the same conductivity or Seebeck coefficient. Those are of the electrons alone, and count the undoped crystal's own among them.", "While one sign of carrier conducts, the coefficient depends on how the relaxation time changes with energy, and not on its length. The second set of values has scattering in proportion to the density of states, which in doped crystals missed measurements by more, nearly always falling short, and sometimes had the wrong sign.", "The highest power factor is sought among the dopings of 10¹⁷ to 10²¹ per cm³ that give the coefficient the carriers' own sign, and leave the Fermi level within 0.5 eV of the gap.", "Doping only moves the Fermi level in the static crystal's bands, which is crude at 10²¹ per cm³. Phonon drag and polarons are left out, and whether the crystal can be so doped or so heated isn't calculated.", "The remaining notes are on the crystal's structure and ground state.", "The gap of a halide in r²SCAN+rVV10 is typically 25 to 35% too narrow, by our tests.", "With spin–orbit coupling a gap in r²SCAN+rVV10 is usually too narrow, so it needn't be nearer the real one than the gap without."], "values": {"net_doping_per_cm3": [1e+18, 1e+19, 1e+20, 1e+21], "seebeck_coefficient_microvolt_per_K": {"300 K": [-454, -261, -99, -22], "600 K": [-548, -351, -168, -38], "900 K": [-597, -404, -213, -51]}, "seebeck_coefficient_with_scattering_by_density_of_states_microvolt_per_K": {"300 K": [-400, -209, -60, 15], "600 K": [-489, -293, -114, 16], "900 K": [-539, -342, -153, 5]}, "conductivity_over_relaxation_time_1e18_per_ohm_m_s": {"300 K": [0.093, 0.92, 8.5, 53], "600 K": [0.083, 0.83, 7.8, 48], "900 K": [0.074, 0.72, 6.8, 42]}, "undoped_seebeck_coefficient_microvolt_per_K": {"900 K": -562}, "undoped_seebeck_coefficient_with_scattering_by_density_of_states_microvolt_per_K": {"900 K": -710}, "undoped_conductivity_over_relaxation_time_1e18_per_ohm_m_s": {"900 K": 0.0086}, "undoped_carriers_of_each_sign_per_cm3": {"900 K": 1e+17}, "fermi_level_above_the_conduction_band_bottom_eV": {"300 K": [-0.07, -0.01, 0.09, 0.37], "600 K": [-0.2, -0.08, 0.07, 0.35], "900 K": [-0.36, -0.18, 0.02, 0.33]}, "conductivity_mass_in_electron_masses": {"300 K": [0.3, 0.31, 0.33, 0.53], "600 K": [0.34, 0.34, 0.36, 0.59], "900 K": [0.39, 0.39, 0.41, 0.67]}, "seebeck_mass_in_electron_masses": {"300 K": [0.74, 0.74, 0.76, 0.72], "600 K": [0.76, 0.76, 0.78, 0.63], "900 K": [0.77, 0.77, 0.77, 0.58]}, "highest_power_factor_over_relaxation_time_1e10_W_per_m_K2_s": {"300 K": 8.7, "600 K": 22, "900 K": 33}, "doping_at_that_power_factor_per_cm3": {"300 K": 5e+19, "600 K": 1e+20, "900 K": 2e+20}, "seebeck_coefficient_at_that_power_factor_microvolt_per_K": {"300 K": -135, "600 K": -147, "900 K": -166}, "gap_of_these_bands_eV": 1.25}, "structure": {"cell": {"a": 11.683}, "sites": [["Cs", "8c", 0.25, 0.25, 0.25], ["Te", "4a", 0, 0, 0], ["I", "24e", 0.252, 0, 0]], "relaxed_in": "r²SCAN+rVV10", "starting_structure": "a calculated one from the Materials Project"}, "ground_state": {"method": "r²SCAN+rVV10", "program": "dft", "energy_above_hull_meV_per_atom": 0, "magnetic_order": "none"}, "notes_on_the_results": {"notes": ["The bands have a gap of 1.25 eV, against a gap of 1.48 eV without spin–orbit coupling.", "Within 0.3 eV of their bottom, the conduction bands have minima at L (4 valleys). Valleys with a barrier of under 15 meV between them count as one.", "The undoped values hang on the gap, and the coefficient above all on the assumption that electrons and holes have the same relaxation time. At 300 and 600 K the gap is too wide for the sums to give them."]}, "run_times": {"this_property": ["r²SCAN single point, 2 runs (9 atoms): 7 s (3×3×3 k-mesh) and 9 s (5×5×5 k-mesh) on 4 vCPUs (Intel Xeon).", "r²SCAN single point with band energies, 3 runs (9 atoms, 3×3×3 k-mesh): from 9 s (bands at 15 k-points) to 11 s (bands at 22 k-points) on 4 vCPUs (Intel Xeon), summing to 30 s.", "r²SCAN+SOC single point with band energies, 3 runs (9 atoms, 3×3×3 k-mesh): from 9 s (bands at 10 k-points) to 28 s (bands at 69 k-points) on 16 vCPUs (AMD EPYC), summing to 50 s.", "BoltzTraP2, band interpolation and Boltzmann transport (9 atoms, 11 bands, 67 irreducible k-points): 4 s on 4 vCPUs (AMD EPYC).", "BoltzTraP2, band interpolation and search for valleys (9 atoms, 11 bands, 67 irreducible k-points): 2 s on 4 vCPUs (AMD EPYC).", "Together these used 17 vCPU-minutes."]}}